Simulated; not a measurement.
{"formula": "Ba3Ir2Si4", "space_group": "C2/m", "property": "plasma frequency and Fermi velocity", "method": {"name": "r²SCAN", "program": "The DFT code and BoltzTraP2 26.3.1", "known_error": "In our tests on 28 metals, its plasma frequencies missed the measured ones by 13% in the median and were mostly too high, most of all in the magnets Fe and FeSn, at 1.7 and 2.6 times the measured."}, "notes": ["BoltzTraP2 interpolated the bands from 760 irreducible k-points. The sums over the Fermi surface are at 300 K, without spin–orbit coupling. The plasma frequency is Drude's, unscreened. All electrons are taken to have one mean free path λ, which isn't calculated. Correlations that make electrons heavier are left out."], "values": {"plasma_frequency_eV": 2.69, "rms_fermi_velocity_1e5_m_per_s": 3.11, "resistivity_times_mean_free_path_1e-16_ohm_m2": 23.1, "lowest_plasma_frequency_eV": 1.67, "highest_plasma_frequency_eV": 3.42, "resistivity_times_mean_free_path_along_best_axis_1e-16_ohm_m2": 15.7, "resistivity_times_mean_free_path_along_worst_axis_1e-16_ohm_m2": 50.4}, "structure": {"cell": {"a": 12.052, "b": 4.18, "c": 9.06, "beta": 101}, "sites": [["Ba", "2a", 0, 0, 0], ["Ba", "4i", 0.3916, 0, 0.6142], ["Ir", "4i", 0.301, 0, 0.1931], ["Si", "4i", 0.1267, 0, 0.6976], ["Si", "4i", 0.2802, 0, 0.925]], "relaxed_in": "r²SCAN", "starting_structure": "a calculated one from the Alexandria database"}, "ground_state": {"method": "r²SCAN", "program": "dft", "energy_above_hull_meV_per_atom": 82, "magnetic_order": "none"}, "notes_on_the_results": {"notes": ["The plasma frequency is 3.42 eV along b, 2.68 at 20° from the normal to the ab plane and 1.67 at 12° from [10−1], with a root mean square of 2.69. On their own k-mesh, these sums have 0.71 states per eV and atom at the Fermi level.", "The resistivity times λ is 15.7 × 10⁻¹⁶ Ω m² along b, 21.6 at 22° from the normal to the ab plane and 50.4 at 11° from [10−1], with a harmonic mean of 23.1."]}, "run_times": {"this_property": ["r²SCAN single point with band energies, 5 runs (9 atoms, 200 k-points): from 11 s (bands at 111 k-points) to 26 s (bands at 760 k-points) on 16 vCPUs (AMD EPYC), summing to 81 s.", "BoltzTraP2, band interpolation and Boltzmann transport, 3 runs (9 atoms, 6 bands): from 4 s (111 irreducible k-points) to 5 s (760 irreducible k-points) on 4 vCPUs (AMD EPYC), summing to 13 s.", "Together these used 22 vCPU-minutes."]}}